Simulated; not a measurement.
{"fragment": "SiF2I", "formula": "SiF2I", "face": "NbSi₂(10-12)", "about": "Part of a network of reactions for the thermal atomic layer deposition of NbSi2 on itself. The slab was cut from the crystal at rev-vdW-DF2's lattice (a = 4.810, c = 6.607 Å), and is 7.6 Å thick, with its lowest 52% of atoms held and Si outermost. In rev-vdW-DF2 it had the lowest surface energy, by only 1 to 3%, of 24 endings of 6 low-index faces that aren't polar, each in its smallest cell, at chemical potentials midway between those of the film's equilibria with its two neighbouring solids. In rev-vdW-DF2's tests of this slab with Cl, CO and an adatom, a finer k-mesh than the energies' moved an energy of adsorption by up to 0.006 eV (0.5%), a wider cell (where the site was the same) by 0.01 eV (1.0%), and more held layers by 0.03 eV (2.5%), where the percentages are of those energies' mean size.", "method": "Plane-wave PAW DFT. rev-vdW-DF2 made the structures and vibrations, from starts that learned potentials proposed, and r²SCAN+rVV10, optB88-vdW and RPBE are single points on those structures. optB88-vdW is close kin to rev-vdW-DF2, so their agreement shows little, and RPBE has no dispersion, so it binds large fragments too weakly. A star marks what is adsorbed. Each fragment is alone in its cell on a clean face, where a film that grows is crowded and rough. Energies are electronic, with no zero-point energy unless they say so. The slab is Nb27Si60, with its lowest 45 atoms held, in a cell of 1.53 nm² by 22.5 Å, with a dipole correction. Its k-mesh is 2×2 shifted for structures and 3×3 shifted for energies, which are extrapolated from a Gaussian smearing of 0.2 eV. Each energy had a search for lower electronic states. rev-vdW-DF2's also tested for a magnet, and the other methods have spin only where it found one. Free molecules and solids were relaxed in rev-vdW-DF2 too, in cells and meshes of their own, and each method has one cutoff for them and the slab. Atoms count as bonded within 1.22 times the sum of their covalent radii plus 0.1 Å, and hollows of different stacking aren't told apart. Wavenumbers are with the slab held still, so by the reduced mass the stretch of a bond to one of its atoms is too low, by up to about half where that atom is much the lighter.", "search": "The learned potential PET-MAD relaxed 112 starts, which were made by docking it at random sites. It then tried 64 changes to the lowest. Another learned potential relaxed 144 more starts. DFT relaxed 4 of the proposed structures.", "known_errors": ["Against 9 binding energies of H, O and small molecules on Ru, Rh and Ir, derived from measurements, the mean absolute error was 0.33 eV (29% of the mean size) in rev-vdW-DF2, 0.49 (43%) in r²SCAN+rVV10, 0.33 (29%) in optB88-vdW and 0.29 (25%) in RPBE. In rev-vdW-DF2, all of them were too strong. RPBE's error is mostly that of NH₃ and two alkanes, which it binds too weakly or not at all. In rev-vdW-DF2, 7 differences between them of over 0.2 eV (0.61 on average) were 25% off, and 100% had the right sign. So rev-vdW-DF2 missed our pass mark (0.2 eV and 25%, with differences under 50% off and 85% right in sign). Trends between faces are barely tested. No measured case had a halogen, a precursor or a large ligand, or was on Mo or a compound.", "A random 75 early fragments were searched again, about three times as hard and from another seed. In rev-vdW-DF2 that found a state over 0.1 eV lower (3% of a mean formation energy) in 6 of them, by at most 0.8 eV. The larger ones among them had had about 50 to 65 starts on PET-MAD, where later ones have 112."], "first_starts_that_became_something_else_on_PET-MAD": {"SiF2* + I*": 31, "SiFI* + F*": 3}, "formation_energy_eV": {"reaction": "2 HF(g) + SiH4(g) + HI(g) → SiF2I* + 3.5 H2(g)", "rev-vdW-DF2": -4.23, "r²SCAN+rVV10": -4.36, "optB88-vdW": -4.31, "RPBE": -3.09, "range": "1.27 eV, 32% of their mean size (0.13 eV without RPBE)", "signs": "agree"}, "in_rev-vdW-DF2": {"bonded": "Si to 1 Nb; I to 1 Nb and 1 Si", "bonds_to_the_slab_Å": {"Si2–Nb(s)": [2.57], "I4–Si(s)": [3.06], "I4–Nb(s)": [3.11]}, "own_bonds_Å": {"F1–Si2": 1.62, "Si2–F3": 1.62, "Si2–I4": 2.72}, "bader_charge_e": -0.44, "bader_charges_e": {"F1": -0.86, "Si2": 1.67, "F3": -0.86, "I4": -0.39}, "work_function_eV": {"clean": 4.98, "with_it": 5.21}, "d_band_centre_of_the_bonded_atoms_when_clean_eV": 0.62, "largest_move_of_a_slab_atom_Å": 0.12, "wavenumbers_cm-1": "36 43 54 74 116 130 163 170 268 354 794 820", "poses_and_their_eV_above_it_on_the_structures_mesh": [["Si to 1 Nb; I to 1 Nb and 1 Si", 0.0], ["Si to 1 Nb and 1 Si; I to 1 Si", 0.1]], "structure_Å": "F1 0.00 0.00 2.80; Si2 -1.14 -0.58 1.81; F3 -1.89 -1.61 2.81; I4 -2.87 1.53 1.91; Nb(s) -0.82 -0.92 -0.72; Nb(s) -2.25 2.00 -1.10; Si(s) -4.72 0.88 -0.43"}, "doubts": ["Some of these results are doubtful; see the notes after them."], "notes_on_the_results": {"doubts": ["In DFT 1 of its 4 starts didn't stay whole, and the lowest of those became SiF2* + I*, so this minimum may be a high and short-lived one, whose energy is no guide to how strongly the face binds it."]}, "run_times": ["a search for a fragment's poses with the learned potential PET-MAD (91 atoms): 407 s on 16 vCPUs (AMD EPYC).", "relaxations with a learned potential, and not DFT (91 atoms): 26 s on one shared H100.", "rev-vdW-DF2 relaxation of a slab, 5 runs (87 to 91 atoms): 33 to 253 s each on 16 vCPUs (AMD EPYC, Intel Xeon).", "rev-vdW-DF2 single point on a slab, with a search for lower electronic states, 3 runs (87 to 91 atoms): 16 to 235 s each on 16 vCPUs (AMD EPYC).", "r²SCAN+rVV10 single point on a slab, with a search for lower electronic states, 2 runs (87 to 91 atoms): 126 to 398 s each on 16 vCPUs (AMD EPYC, Intel Xeon).", "optB88-vdW single point on a slab, with a search for lower electronic states, 2 runs (87 to 91 atoms): 36 to 73 s each on 16 vCPUs (AMD EPYC).", "RPBE single point on a slab, with a search for lower electronic states, 2 runs (87 to 91 atoms): 31 to 55 s each on 16 vCPUs (AMD EPYC, Intel Xeon).", "rev-vdW-DF2 force constants of an adsorbate by finite differences in the DFT code (91 atoms): 386 s on 16 vCPUs (Intel Xeon)."]}